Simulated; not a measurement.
{"formula": "Cu2CdGeTe2S2", "space_group": "Fmm2", "property": "relaxed structure and formation energy", "method": {"name": "r²SCAN", "program": "dft", "known_error": "On compounds other than oxides and halides in our tests, it missed measured formation enthalpies by 0.06 eV per atom and volumes by 1.6% on average. Its competing phases and elements may have used any of our builds. Put on one zero, their energies agreed within 0.13 meV per atom in nine of ten, but about one magnetic run in fifty ended in another state."}, "notes": ["A learned potential took the relaxation's first steps, and DFT finished it. No distortion of lower symmetry was looked for, except any that an order of spins or orbitals brings, so the crystal may be unstable against one.", "The values with spin–orbit coupling rest on a further run, with no atom moved. All the others leave it out.", "The hull is built from a list of measured and predicted phases of these elements, in the same method. Most of those were relaxed by a learned potential and then loosely by DFT, which in a few left the potential's cell as it was.", "In our tests the cohesive energies of 22 transition metals missed by 0.4 eV per atom on average, and a compound carries its elements' errors in proportion.", "The formation energy is relative to fcc Cu, hcp Cd, diamond Ge, trigonal Te and orthorhombic S₈.", "Our list of phases has no other structure of this formula, so none was compared.", "r²SCAN puts Cu's and Ag's filled d levels too high, so such a compound's gap is typically 0.6 to 1.1 eV too narrow, and can close."], "caution": "Some of these results are doubtful; see the notes after them.", "values": {"formation_energy_eV_per_atom": -0.322, "energy_above_hull_meV_per_atom": 64, "cohesive_energy_eV_per_atom": 3.22, "band_gap_eV": 0.23, "gap_is_direct": true, "least_direct_gap_eV": 0.23, "density_g_per_cm3": 5.47, "volume_Å3_per_atom": 23.95, "magnetic_order": "none", "formation_energy_with_spin_orbit_eV_per_atom": -0.318, "band_gap_with_spin_orbit_eV": 0.19, "least_direct_gap_with_spin_orbit_eV": 0.19, "dimensions_of_bonding": 3, "is_polar": true, "nearest_neighbours_Å": {"Ge–S": 2.3, "Cu–S": 2.32, "Cu–Te": 2.57, "Cd–S": 2.62}, "neighbours": {"Cu": "2 S at 2.32 Å (128° apart) and 2 Te at 2.57 Å [CuS₂Te₂ tetrahedron, angles 103 to 128°]", "Cd": "2 S at 2.62 Å and 2 Te at 2.79 Å [CdS₂Te₂ tetrahedron, angles 101 to 122°]", "Ge": "2 S at 2.30 Å (105° apart) and 2 Te at 2.58 Å [GeS₂Te₂ tetrahedron, angles 101 to 113°]", "Te": "2 Cu at 2.57 Å, 1 Ge at 2.58 Å and 1 Cd at 2.79 Å", "S": "1 Ge at 2.30 Å, 2 Cu at 2.32 Å and 1 Cd at 2.62 Å"}, "shortest_distances_of_other_pairs_Å": {"Cu–Cd": 3.72, "Cu–Ge": 3.8}, "lowest_mixture_of_other_formulas": [{"formula": "Cu5Ge2S7", "space_group": "C2", "share_of_atoms": 0.5, "formation_energy_eV_per_atom": -0.427, "structure_is_by_analogy": true}, {"formula": "CdTe", "space_group": "F-43m", "share_of_atoms": 0.25, "formation_energy_eV_per_atom": -0.568, "structure_is_from": "the Materials Project"}, {"formula": "Cu5Ge2Te7", "space_group": "C2", "share_of_atoms": 0.2, "formation_energy_eV_per_atom": -0.136, "structure_is_by_analogy": true}, {"formula": "GeTe", "space_group": "R-3m", "share_of_atoms": 0.05, "formation_energy_eV_per_atom": -0.066, "structure_is_from": "Alexandria"}], "energy_above_that_mixture_meV_per_atom": 64}, "structure": {"cell": {"a": 8.24, "b": 8.286, "c": 11.227}, "sites": [["Cu", "8b", 0.25, 0.25, 0], ["Cd", "4a", 0, 0, 0.2054], ["Ge", "4a", 0, 0, 0.716], ["Te", "8c", 0, 0.2394, 0.8628], ["S", "8d", 0.2224, 0, 0.5915]], "relaxed_in": "r²SCAN", "before_relaxation": {"source": "a calculated one from the Open Quantum Materials Database", "space_group": "Fmm2", "cell": {"a": 8.301, "b": 8.353, "c": 11.341}, "sites": [["Cu", "8b", 0.25, 0.25, 0], ["Cd", "4a", 0, 0, 0.2121], ["Ge", "4a", 0, 0, 0.7136], ["Te", "8c", 0, 0.2365, 0.8642], ["S", "8d", 0.2251, 0, 0.5909]]}}, "notes_on_the_results": {"notes": ["With a gap as narrow as this crystal's, r²SCAN can put the wrong valley lowest, as it does in Ge.", "Through its 2 Te and 2 S, Cu shares corners with 4 Cu (Cu–Te/S–Cu 106 to 126°), 4 Cd and 4 Ge. Through its 2 Te and 2 S, Cd shares corners with 8 Cu and 4 Ge. Through its 2 Te and 2 S, Ge shares corners with 8 Cu and 4 Cd.", "No moments survive from a start with parallel spins.", "The band gap is direct, at Γ.", "Spin–orbit coupling changes the gap by at most a third, and on average narrows the direct gaps by under a third of the least one, so the bands are taken not to be inverted by it."]}, "run_times": {"relaxation_and_ground_state": ["The learned potential PET-MAD, first guess at the structure, which DFT may not use (8 atoms): 16 s on 4 vCPUs (AMD EPYC).", "r²SCAN single point, 6 runs (8 atoms): from 9 s (75 k-points, light settings) to 22 s (256 k-points) on 4 vCPUs (AMD EPYC), summing to 95 s.", "r²SCAN relaxation (8 atoms, 5×5×5 k-mesh, 5 steps): 19 s on 4 vCPUs (AMD EPYC).", "r²SCAN single point with band energies, 3 runs (8 atoms, 128 k-points): from 13 s (bands at 4 k-points) to 38 s (bands at 110 k-points) on 4 vCPUs (AMD EPYC), summing to 66 s.", "r²SCAN+SOC single point with band energies, 2 runs (8 atoms, 75 k-points): 19 s (bands at 7 k-points) and 33 s (with a search for the band edges over many further k-points) on 16 vCPUs (AMD EPYC).", "Together these used 27 vCPU-minutes."]}}